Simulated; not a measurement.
{"formula": "BaAu2SnSe3S", "space_group": "P1", "property": "Seebeck coefficient against doping and temperature", "of": {"carriers": "holes"}, "method": {"name": "Boltzmann equation at a constant relaxation time, on r²SCAN's bands with spin–orbit coupling and without rVV10", "program": "The DFT code and BoltzTraP2 26.3.1", "known_error": "In our tests on 18 doped crystals with gaps under 1 eV in r²SCAN, it missed 76 measured coefficients by 24 μV/K in the median, and nine in ten by under 100."}, "notes": ["BoltzTraP2 interpolated the bands from 372 k-points that symmetry leaves distinct, and misses further points near the edges by about 1 meV.", "Each mass is that of one parabolic band with as many holes and the same conductivity or Seebeck coefficient. Those are of the holes alone, and count the undoped crystal's own among them.", "The values without an axis are for grains of all orientations side by side. In so low a symmetry the axes are the conductivity's principal ones, which are found anew at each doping and temperature.", "While one sign of carrier conducts, the coefficient depends on how the relaxation time changes with energy, and not on its length. The second set of values has scattering in proportion to the density of states, which in doped crystals missed measurements by more, nearly always falling short, and sometimes had the wrong sign.", "The highest power factor is sought among the dopings of 10¹⁷ to 10²¹ per cm³ that give the coefficient the carriers' own sign, and leave the Fermi level within 0.5 eV of the gap.", "Doping only moves the Fermi level in the static crystal's bands, which is crude at 10²¹ per cm³. Phonon drag and polarons are left out, and whether the crystal can be so doped or so heated isn't calculated."], "caution": "Some of these results are doubtful; see the notes after them.", "structure": {"cell": {"a": 6.632, "b": 6.685, "c": 6.706, "alpha": 103.27, "beta": 119.15, "gamma": 106.07}, "sites": [["Ba", "1a", 0, 0, 0], ["Au", "1a", 0.4979, 0.6773, 0.1761], ["Au", "1a", 0.5022, 0.3133, 0.837], ["Sn", "1a", 0.9932, 0.4906, 0.4942], ["Se", "1a", 0.0248, 0.4917, 0.8902], ["Se", "1a", 0.3996, 0.4912, 0.5414], ["Se", "1a", 0.9714, 0.8594, 0.4651], ["S", "1a", 0.6154, 0.1457, 0.1185]], "relaxed_in": "r²SCAN+rVV10", "starting_structure": "a calculated one from the Open Quantum Materials Database"}, "values": {"net_doping_per_cm3": [1e+18, 1e+19, 1e+20, 1e+21], "seebeck_coefficient_microvolt_per_K": {"300 K": [444, 250, 87, 17], "600 K": [529, 333, 149, 35], "900 K": [495, 382, 193, 53]}, "seebeck_coefficient_with_scattering_by_density_of_states_microvolt_per_K": {"300 K": [400, 208, 57, -5], "600 K": [482, 286, 107, -9], "900 K": [464, 331, 143, -5]}, "seebeck_coefficient_by_axis_microvolt_per_K": {"best conducting": {"300 K": [444, 249, 85, 14], "600 K": [528, 331, 147, 27], "900 K": [529, 378, 188, 42]}, "second": {"300 K": [439, 244, 83, 18], "600 K": [523, 326, 144, 37], "900 K": [499, 375, 187, 57]}, "third": {"300 K": [463, 268, 102, 26], "600 K": [554, 357, 172, 51], "900 K": [374, 408, 220, 74]}}, "conductivity_over_relaxation_time_1e18_per_ohm_m_s": {"300 K": [0.048, 0.48, 4.7, 31], "600 K": [0.046, 0.46, 4.5, 30], "900 K": [0.05, 0.43, 4.2, 28]}, "conductivity_over_relaxation_time_by_axis_1e18_per_ohm_m_s": {"best conducting": {"300 K": [0.08, 0.81, 7.8, 47], "600 K": [0.077, 0.77, 7.4, 45], "900 K": [0.08, 0.71, 6.8, 41]}, "second": {"300 K": [0.048, 0.48, 4.4, 26], "600 K": [0.045, 0.44, 4.1, 25], "900 K": [0.046, 0.4, 3.8, 24]}, "third": {"300 K": [0.015, 0.15, 1.8, 20], "600 K": [0.017, 0.17, 1.9, 19], "900 K": [0.024, 0.18, 1.9, 18]}}, "undoped_seebeck_coefficient_microvolt_per_K": {"600 K": -23, "900 K": 98}, "undoped_seebeck_coefficient_with_scattering_by_density_of_states_microvolt_per_K": {"600 K": -53, "900 K": 168}, "undoped_seebeck_coefficient_by_axis_microvolt_per_K": {"best conducting": {"600 K": 300, "900 K": 310}, "second": {"600 K": 44, "900 K": 141}, "third": {"600 K": -554, "900 K": -294}}, "undoped_conductivity_over_relaxation_time_1e18_per_ohm_m_s": {"600 K": 0.00068, "900 K": 0.023}, "undoped_conductivity_over_relaxation_time_by_axis_1e18_per_ohm_m_s": {"best conducting": {"600 K": 0.00085, "900 K": 0.03}, "second": {"600 K": 0.00061, "900 K": 0.02}, "third": {"600 K": 0.00059, "900 K": 0.019}}, "undoped_carriers_of_each_sign_per_cm3": {"600 K": 7300000000000000.0, "900 K": 3.2e+17}, "fermi_level_below_the_valence_band_top_eV": {"300 K": [-0.07, 0.0, 0.11, 0.46], "600 K": [-0.19, -0.07, 0.09, 0.45], "900 K": [-0.33, -0.16, 0.05, 0.43]}, "conductivity_mass_in_electron_masses": {"300 K": [0.59, 0.59, 0.6, 0.91], "600 K": [0.61, 0.61, 0.63, 0.95], "900 K": [0.65, 0.65, 0.68, 1.0]}, "seebeck_mass_in_electron_masses": {"300 K": [0.68, 0.68, 0.66, 0.58], "600 K": [0.66, 0.66, 0.65, 0.59], "900 K": [0.65, 0.65, 0.65, 0.6]}, "highest_power_factor_over_relaxation_time_1e10_W_per_m_K2_s": {"300 K": 3.9, "600 K": 9.9, "900 K": 16}, "doping_at_that_power_factor_per_cm3": {"300 K": 4e+19, "600 K": 1e+20, "900 K": 2e+20}, "seebeck_coefficient_at_that_power_factor_microvolt_per_K": {"300 K": 138, "600 K": 147, "900 K": 153}, "gap_of_these_bands_eV": 0.89}, "ground_state": {"method": "r²SCAN+rVV10", "program": "dft", "energy_above_hull_meV_per_atom": 27, "magnetic_order": "none"}, "notes_on_the_results": {"notes": ["The undoped crystal's own electrons and holes change the coefficient by 10 μV/K or more up to 10¹⁸ per cm³ at 900 K, and the second set's often at heavier doping and lower temperature too. Those values hang on the gap, and on giving electrons and holes the same relaxation time. r²SCAN usually makes a gap too narrow. HSE06 gives these bands a gap of 1.29 eV.", "The bands have a gap of 0.89 eV, against a gap of 0.93 eV without spin–orbit coupling.", "Within 0.3 eV of their top, the valence bands have maxima at the zone-boundary point k = (−0.5, 0.5, 0.5) (one valley). Here k is in the reciprocal axes of the conventional cell. Valleys with a barrier of under 15 meV between them count as one.", "The undoped values hang on the gap, and the coefficient above all on the assumption that electrons and holes have the same relaxation time. At 600 K they hold only for a perfect crystal, since a real one's defects can outnumber so few carriers. At 300 K the gap is too wide for the sums to give them.", "The remaining notes are on the crystal's structure and ground state.", "At its size, the gap in r²SCAN+rVV10 is typically 20 to 40% too narrow, by our tests, and can be under half the real one."]}, "run_times": {"this_property": ["r²SCAN single point (8 atoms, 4×4×4 k-mesh): 18 s on 4 vCPUs (AMD EPYC).", "r²SCAN single point (8 atoms, 6×6×6 k-mesh): 17 s on 16 vCPUs (AMD EPYC).", "r²SCAN single point with band energies (8 atoms, 5×5×5 k-mesh, bands at 260 k-points): 22 s on 16 vCPUs (AMD EPYC).", "r²SCAN single point with band energies (8 atoms, 5×5×5 k-mesh, bands at 14 k-points): 41 s on 4 vCPUs (AMD EPYC).", "r²SCAN+SOC single point with band energies, 3 runs (8 atoms, 120 k-points): from 62 s (bands at 112 k-points) to 92 s (bands at 147 k-points) on 16 vCPUs (AMD EPYC), summing to 3.8 min.", "BoltzTraP2, band interpolation and Boltzmann transport (8 atoms, 8 bands, 372 irreducible k-points): 7 s on 4 vCPUs (Intel Xeon).", "BoltzTraP2, band interpolation and search for valleys (8 atoms, 8 bands, 372 irreducible k-points): 5 s on 4 vCPUs (Intel Xeon).", "Together these used 75 vCPU-minutes."]}}